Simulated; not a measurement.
{"formula": "NbCoSi", "space_group": "Pnma", "property": "phonon-limited electrical resistivity", "method": {"name": "Harmonic phonons and their coupling to the electrons by linear response in r²SCAN, without spin–orbit coupling, and then the Boltzmann equation, whose result our own script scales to the converged plasma energy", "program": "dft", "known_error": "In our tests it gave 0.35 to 1.6 times the measured resistivities of 37 compounds, and typically 0.85 times."}, "notes": ["The mesh of phonons stands for a supercell 12 Å wide. The electrons' smearing of 0.4 eV, with which the phonons were calculated, can hide a weak charge-density wave. For the sums over the Fermi surface, the phonons and their coupling were interpolated onto a much denser mesh.", "The resistivity that is given without an axis is the inverse of the conductivity's mean over directions, the mean free path is a mean too, and the plasma energy a root mean square.", "The mean free path isn't scaled to the converged plasma energy, and its convergence with the mesh for the Fermi surface wasn't checked. With an eighth of the points on the mesh for the Fermi surface, the resistivity comes out within 1%, and the wire's differs by under 1%. The full mesh's density of states is within 3% of the converged one. The phonons' own mesh wasn't refined. At q = (0, 0, 0.5), q = (0, 0.5, 0.5), q = (0.5, 0, 0) and q = (0.5, 0.5, 0) in the reciprocal axes of the cell that is given, where a distortion would double the primitive cell, the phonons are merely interpolated, so an instability there could be missed.", "In our tests on 20 superconductors, λ in r²SCAN was typically 1.5 times the value inferred from experiment."], "caution": "Some of these results are doubtful; see the notes after them.", "values": {"resistivity_300K_microohm_cm": 47, "resistivity_by_axis_300K_microohm_cm": {"a": 71, "b": 36, "c": 47}, "resistivity_rise_300K_percent_per_K": 0.4, "resistivity_77K_microohm_cm": 4.4, "resistivity_of_8nm_wire_along_best_of_three_axes_300K_microohm_cm": 78, "current_weighted_mean_free_path_300K_nm": 11, "drude_lifetime_300K_fs": 39, "electronic_thermal_conductivity_by_wiedemann_franz_300K_W_per_m_K": 15, "plasma_energy_eV": 1.6, "plasma_energy_by_axis_eV": {"a": 1.3, "b": 1.9, "c": 1.6}, "root_mean_square_fermi_speed_1e6_m_per_s": 0.23, "states_of_both_spins_at_fermi_level_per_eV_per_atom": 0.25, "electron_phonon_coupling_lambda": 0.11, "transport_electron_phonon_coupling": 0.12, "phonon_energy_below_which_half_of_the_transport_coupling_lies_meV": 27, "phonon_energy_below_which_half_of_the_resistivity_at_77K_lies_meV": 22}, "structure": {"cell": {"a": 6.214, "b": 3.638, "c": 6.998}, "sites": [["Nb", "4c", 0.0192, 0.25, 0.1805], ["Co", "4c", 0.14, 0.25, 0.5634], ["Si", "4c", 0.276, 0.25, 0.8835]], "relaxed_in": "r²SCAN", "starting_structure": "a calculated one from the Materials Project"}, "ground_state": {"method": "r²SCAN", "program": "dft", "energy_above_hull_meV_per_atom": 0, "magnetic_order": "none"}, "notes_on_the_results": {"notes": ["The ground state is a semimetal, whose bands overlap by under 0.5 eV, so the values depend strongly on where the functional puts the bands' edges. Two such crystals that we compared with measurements got only about a third of their measured resistivities.", "In μΩ cm, the resistivity is 1207 times the transport coupling, λ_tr, over the square of the plasma energy in eV, times 0.90 for how fully 300 K excites the phonons, and times 0.97 for the rest: the current favours the states that scatter least, and the bands change within kT of the Fermi level. The rise with temperature and the value at 77 K are by Ziman's formula, which at 77 K lay 10 to 80% above the full Boltzmann equation in our tests.", "The wire is a square one along b, the best of three directions at right angles, whose walls scatter every electron diffusely. Wires in other directions may differ: in our two tests on cubic metals, they gave up to 7% more in NiAl, and about twice as much in ReO₃."]}, "run_times": {"this_property": ["r²SCAN single point (12 atoms, 60 k-points): 9 s on 4 vCPUs (Intel Xeon).", "r²SCAN single point (12 atoms, 588 k-points): 7 s on 16 vCPUs (AMD EPYC).", "r²SCAN relaxation (12 atoms, 250 k-points, 2 steps): 5 s on 16 vCPUs (AMD EPYC).", "r²SCAN DFPT electron–phonon coupling with its ground state, Boltzmann resistivity and Eliashberg equations (12 atoms, 216 k-points, 8-point q-mesh, 4,096-point fine k- and q-mesh): 55 min on 60 vCPUs (Intel Xeon).", "Together these used 55 vCPU-hours."]}}